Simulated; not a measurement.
{"formula": "Ca3Pd2Sn7", "space_group": "Cmmm", "property": "Bader charges", "method": {"name": "r²SCAN, with Bader's analysis of the density", "program": "our DFT code", "known_error": "In our tests on over 100 crystals, our DFT code's and VASP's mean charges of an element differed by 0.01 e in the median, and by about 0.3 e at most, in perchlorates, where our DFT code's match a calculation with all the electrons."}, "notes": ["Sites are numbered by element in the order of the structure's list, and are given only where an element's atoms differ by 0.05 e or more.", "A Bader charge is not an oxidation state: in a salt it's usually smaller, and in an alloy it also counts how the atoms share the space.", "Our own script averages the atoms' charges, and gives any maximum of the density on a bond between two like atoms of a non-metal or metalloid to those atoms.", "Electrons between the atoms, as in an electride, count as an atom's unless the density has a maximum there.", "The values leave out spin–orbit coupling.", "The remaining notes are on the crystal's structure and ground state.", "r²SCAN puts grey tin, the reference for Sn, about 0.1 eV per atom too far below white tin, the metal (against the real difference in Mehl et al., arXiv:2010.07168). So a metal's formation energy can be about 0.1 eV too high for each Sn atom, as our fit to measured intermetallics also finds, with a wide scatter. That changes its energy above the hull only where elemental Sn is a competing phase."], "structure": {"cell": {"a": 4.594, "b": 28.696, "c": 4.665}, "sites": [["Ca", "2a", 0, 0, 0], ["Ca", "4j", 0, 0.3198, 0.5], ["Pd", "4i", 0, 0.131, 0], ["Sn", "2c", 0.5, 0, 0.5], ["Sn", "4i", 0, 0.221, 0], ["Sn", "4i", 0, 0.4163, 0], ["Sn", "4j", 0, 0.0846, 0.5]], "relaxed_in": "r²SCAN", "starting_structure": "a calculated one from the Alexandria database"}, "values": {"mean_charges_e": {"Ca": 1.4, "Pd": -0.99, "Sn": -0.32}, "charges_of_unlike_sites_e": {"Ca1": 1.33, "Ca2": 1.44, "Sn1": -0.4, "Sn2": -0.63, "Sn3": -0.13, "Sn4": -0.15}, "mean_basin_volumes_Å3": {"Ca": 15.5, "Pd": 24.9, "Sn": 30.2}}, "ground_state": {"method": "r²SCAN", "program": "our DFT code", "energy_above_hull_meV_per_atom": 54, "magnetic_order": "none"}, "run_times": {"this_property": ["Our DFT code, r²SCAN single point with Bader charges (12 atoms, 432 k-points): 16 s on 16 vCPUs (AMD EPYC)."]}}